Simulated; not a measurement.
{"step": "Ge• + H₂O → Ge–OH + H", "site": "a dangling bond on Ge, backed by three Ge", "place": "1.5 Å into the Ge from interface 2, Ge(001) under GeO₂", "stack": "GeO₂ on Ge(001)", "series": ["a molecule that passivates one dangling bond and frees an H atom (at H101, a dangling bond on Ge, backed by three Ge) in a stack of GeO₂ on Ge(001), by the molecule", "the step X• + H₂O → X–OH + H (X is the site's own atom), at the dangling bonds in a stack of GeO₂ on Ge(001)"], "model": "The clean cell has 193 atoms and is 11.4 × 11.4 Å in the plane. It repeats 18 Å of Ge and 11 Å of amorphous GeO₂, with no vacuum. In the plane the Ge has r²SCAN's lattice constant (a = 5.677 Å). The film is one small, fully bonded network of about 3.6 g/cm³, which stands in for the glass. The channel's atoms with one, two and three bonds to O number 4, 4 and 0 at interface 1, and 1, 4 and 3 at interface 2. The cell is one of 48 networks that were annealed by switching bonds under a model of springs, with six H atoms on chosen sorts of site. The learned potential PET-MAD relaxed the lowest, and r²SCAN chose among eight for a low energy, a clean gap, a small field in the channel and a usual density. The cell was aged until 47 anneals and pushes with PET-MAD proposed nothing that r²SCAN put 0.01 eV lower. r²SCAN then relaxed its atoms and its period. A real interface has many local structures, and this is only one.", "method": "Plane-wave PAW DFT in our DFT code, with waves that fade out about a cutoff of 510 eV and end at 561, the one k-point (¼, ¼, ¼) and 0.01 eV of Gaussian smearing. A model of springs sketched routes for this step, with its possible partners and the sides from which they meet. A learned potential followed those, and proposed 4 routes. The meta-GGA r²SCAN took a single point at each one's top, and relaxed the ends of each, with all atoms free in a fixed lattice. It ran a climbing-image nudged elastic band of five inner images on 2 of them, and the one with about the lowest top is given, with a preference for the named bonds and for low ends. The screened hybrid HSE06 then relaxed that route's ends and band again. The values in the double range-separated hybrid HISS and the long-range corrected hybrid LC-ωPBE are single points on HSE06's structures. The values in r²SCAN+rVV10 and the GGA RPBE are single points on r²SCAN's structures. The periodic images of each stage's fitted dipole are removed by this study's own model of layered dielectrics. Every functional's start, top and end were solved with a search for lower electronic states. This is one step at one site of one model, and another mechanism can be lower. The energies have no vibrations, tunnelling or temperature.", "known_errors": "Against 10 measured activation energies of H₂'s reaction with dangling bonds and of the H's loss, with zero-point terms, HSE06 was 0.35 eV off on average (16% of their size). That missed our marks, but beat predicting no change between like cases. The others' mean misses were: HISS 0.36 eV (17%), r²SCAN 0.39 eV (18%). At the Si and Ge of a channel, its barriers counted from H₂ in the gas were on average 0.33 eV too low (21%), and its energies to free an H atom 0.48 eV too high (18%). Some of the measured barriers count from H₂ dissolved in the oxide, which could move that first error by 0.1 eV (6%) either way. Those are all in Si, SiGe, SiC or SiO₂, and no other material's, passivant's or step's energy was checked. In 162 cases drawn at random, a wider search from another seed found a top over 0.1 eV lower in r²SCAN for 11, by up to 1.05 eV (65% of its barrier). In 124 cases, VASP's r²SCAN barrier on the same structures differed by 0.01 eV on average (0.9%). A site alone was relaxed once from the clean stack's structure, with no search for lower forms. ", "notes": ["In HSE06 and r²SCAN the end lies under 0.03 eV below the top, and so is hardly a minimum.", "In HSE06 the path from the end has to climb at least 0.54 eV out of a well past the top, which is more than its barrier. So no rate is given that way.", "In HSE06 the path passes a well of at least 0.54 eV, so it is more than one step, and only one of its tops was climbed.", "In r²SCAN the path from the end has to climb at least 0.56 eV out of a well past the top, which is more than its barrier. So no rate is given that way.", "In r²SCAN the path passes a well of at least 0.56 eV, so it is more than one step, and only one of its tops was climbed.", "In RPBE the top's final energy lies 0.03 eV under an end's, which stands for it."], "conventions": "The reaction energy is the end's less the start's. Each is this route's own local minimum, with the reactants or the products side by side, and their lowest form can lie well under it. Atoms keep their numbers in the clean stack, but for added ones and the site's own H, which follow those, and z runs across the layers. Each near atom is given in one periodic image, so a bond may cross the cell's edge. An IAO charge is an atom's charge in our DFT code's intrinsic atomic orbitals.", "bonds_in_HSE06": {"broken": ["O194–H196"], "formed": ["Ge6–O194"]}, "barrier_eV": {"HSE06": 1.7, "HISS": 1.67, "LC-ωPBE": 1.51, "r²SCAN": 1.64, "r²SCAN+rVV10": 1.63, "RPBE": 1.87}, "reverse_barrier_eV": {"HSE06": 0.01, "HISS": 0.06, "LC-ωPBE": 0.09, "r²SCAN": 0.01, "r²SCAN+rVV10": 0.02, "RPBE": 0.0}, "reaction_energy_eV": {"HSE06": 1.68, "HISS": 1.62, "LC-ωPBE": 1.42, "r²SCAN": 1.62, "r²SCAN+rVV10": 1.61, "RPBE": 1.87}, "eV over the neutral dangling bond alone and H₂O in the gas": {"start": {"HSE06": 0.04, "HISS": 0.0, "LC-ωPBE": 0.02, "r²SCAN": -0.2, "r²SCAN+rVV10": -0.41, "RPBE": 0.42}, "top": {"HSE06": 1.74, "HISS": 1.67, "LC-ωPBE": 1.53, "r²SCAN": 1.44, "r²SCAN+rVV10": 1.22, "RPBE": 2.29}, "end": {"HSE06": 1.73, "HISS": 1.62, "LC-ωPBE": 1.44, "r²SCAN": 1.43, "r²SCAN+rVV10": 1.21, "RPBE": 2.29}}, "agreement_of_the_functionals": {"spread_of_the_barrier": "0.36 eV, or 21% of HSE06's barrier", "all_give_the_reaction_energy_one_sign": true}, "paths": {"HSE06": {"distance_along_it_angstrom": [0.0, 0.59, 2.94, 4.63, 6.41, 8.89, 9.62], "uncorrected_energy_eV": [0.0, 0.07, 0.9, 0.36, 0.94, 1.7, 1.68], "lengths_angstrom": {"Ge6–O194": [3.19, 3.09, 2.93, 3.19, 1.83, 1.79, 1.79], "O194–H196": [0.97, 0.97, 1.02, 2.69, 2.56, 2.5, 2.68]}}, "r²SCAN": {"distance_along_it_angstrom": [0.0, 2.3, 4.03, 5.24, 7.55, 9.77, 10.39], "uncorrected_energy_eV": [0.0, 0.8, 0.28, 0.25, 0.86, 1.64, 1.62], "lengths_angstrom": {"Ge6–O194": [3.21, 2.95, 3.25, 2.83, 1.85, 1.8, 1.79], "O194–H196": [0.98, 1.03, 2.71, 2.69, 2.53, 2.5, 2.68]}}}, "hydrogen's_vibrations_in_r²SCAN": {"moving_atoms_with_all_others_held": ["H196"], "harmonic_modes_per_cm": {"start": [762, 1233, 3350], "top": ["214i", 253, 454], "end": [230, 316, 375]}, "zero_point_energy_to_add_eV": {"barrier": {"H": -0.288, "D": -0.203}, "reverse_barrier": {"H": -0.013, "D": -0.009}, "reaction_energy": {"H": -0.274, "D": -0.194}}}, "rates": {"about": "Estimates as (kT/h) exp(−barrier/kT), with any zero-point term above, and with no entropy or tunnelling. They are for atoms that already lie as at that end, so the supply of a reactant isn't in them. A barrier under 0.15 eV has none, nor has a path with no top between its ends, or an end that is held or that lies over a dip. The isotope ratio is from the harmonic partition functions of the modes above. An error of 0.1 eV is a factor of 18 at 125 °C, and of 6 at 400 °C.", "forward at 125 °C": {"log10_per_second": {"HSE06": -5.0, "HISS": -4.6, "LC-ωPBE": -2.5, "r²SCAN": -4.2, "r²SCAN+rVV10": -4.1, "RPBE": -7.1}, "spread_in_decades": 4.6, "rate_over_that_with_D_for_every_moving_H": 8.9}, "forward at 400 °C": {"log10_per_second": {"HSE06": 2.6, "HISS": 2.8, "LC-ωPBE": 4.0, "r²SCAN": 3.0, "r²SCAN+rVV10": 3.1, "RPBE": 1.3}, "spread_in_decades": 2.7, "rate_over_that_with_D_for_every_moving_H": 3.4}}, "electrons_in_HSE06": {"gap of Ge, eV": 0.67, "start": {"iao_charges": {"O194": -0.8, "H195": 0.4, "H196": 0.37, "Ge6": -0.05}, "hirshfeld_spins": {"Ge6": 0.55}, "localised orbitals over the valence edge of Ge": [{"eV": -0.7, "spin": "up", "filling": 1.0, "largest_shares": {"Ge6": 0.23, "Ge21": 0.04, "Ge9": 0.04}}, {"eV": 0.64, "spin": "down", "filling": 0.0, "largest_shares": {"Ge6": 0.35}}]}, "top": {"iao_charges": {"O194": -0.82, "H195": 0.37, "H196": 0.03, "Ge6": 0.36}, "hirshfeld_spins": {"H196": 0.59}, "localised orbitals over the valence edge of Ge": [{"eV": 0.88, "spin": "down", "filling": 0.0, "largest_shares": {"H196": 0.23, "Ge6": 0.05, "Ge9": 0.04}}]}, "end": {"iao_charges": {"O194": -0.81, "H195": 0.37, "H196": 0.02, "Ge6": 0.38}, "hirshfeld_spins": {"H196": 0.7}}}, "ends_in_HSE06": {"start": [{"atom": "O194", "bonds_angstrom": {"H195": 0.961, "H196": 0.973}, "bond_angles_degrees": [105.9]}, {"atom": "H195", "bonds_angstrom": {"O194": 0.961}}, {"atom": "H196", "bonds_angstrom": {"O194": 0.973}}, {"atom": "Ge6", "bonds_angstrom": {"Ge16": 2.418, "Ge100": 2.432, "Ge9": 2.435}, "bond_angles_degrees": [107.6, 110.7, 119.9]}], "end": [{"atom": "O194", "bonds_angstrom": {"H195": 0.981, "Ge6": 1.789}, "bond_angles_degrees": [108.2]}, {"atom": "H195", "bonds_angstrom": {"O194": 0.981}}, {"atom": "H196", "bonds_angstrom": {}}, {"atom": "Ge6", "bonds_angstrom": {"O194": 1.789, "Ge16": 2.41, "Ge9": 2.43, "Ge100": 2.44}, "bond_angles_degrees": [99.1, 103.2, 108.7, 109.2, 113.9, 120.6]}]}, "near_atoms_in_HSE06_angstrom": {"start": {"H196": [3.06, -1.52, -0.73], "O174": [-0.72, 2.14, 0.59], "Ge6": [0.89, -1.76, 1.29], "H195": [4.28, -2.46, -0.72], "O194": [3.74, -1.9, -0.15], "Ge7": [-1.85, 1.01, 1.43], "O176": [-1.67, -1.37, -1.12], "Ge100": [-0.47, -2.53, -0.58], "Ge111": [-2.85, -0.33, -0.34], "Ge16": [-0.55, -0.52, 2.78], "O168": [2.12, -0.45, -1.59], "O149": [0.53, -2.71, -2.02], "Ge116": [1.3, -1.38, -2.85], "O178": [2.09, 2.16, -1.97], "O191": [-1.14, 1.86, -2.83], "Ge8": [0.46, 3.37, 1.13], "O153": [0.13, -0.51, -3.8], "Ge128": [3.22, 0.97, -1.37], "Ge11": [2.23, 2.27, 2.47], "O160": [-1.23, -4.1, -0.29], "Ge3": [4.04, 1.31, 1.07], "O184": [-4.28, -1.33, -0.07], "Ge9": [2.26, -3.35, 2.53], "O140": [2.55, -2.09, -3.82], "O163": [4.55, 0.87, -2.54], "Ge12": [4.96, -0.51, 2.5], "Ge2": [-4.99, -2.12, 1.34], "O179": [3.4, -5.06, -0.24], "Ge1": [4.06, -4.49, 1.29], "O161": [5.49, -3.56, 0.76], "O180": [4.35, -4.06, -2.68], "Ge120": [4.22, -5.5, -1.71]}, "top, those over 0.1 Å from the start": {"H196": [0.0, 0.0, 0.0], "Ge6": [0.81, -1.84, 1.39], "H195": [2.29, -0.88, -0.08], "O194": [2.18, -0.81, 0.9], "O176": [-1.82, -1.51, -1.12], "O168": [2.46, -0.56, -1.66], "O149": [0.59, -2.66, -1.94], "Ge116": [1.42, -1.39, -2.82], "O178": [2.06, 2.06, -1.89], "O153": [0.22, -0.46, -3.67], "Ge128": [3.34, 0.98, -1.39], "O184": [-4.39, -1.2, -0.06], "Ge9": [2.18, -3.45, 2.6], "O140": [2.49, -2.2, -3.91], "O163": [4.67, 1.03, -2.55], "Ge2": [-5.08, -2.07, 1.32], "O161": [5.17, -3.29, 0.65], "O180": [4.34, -4.16, -2.74]}, "end, those over 0.1 Å from the start": {"H196": [0.04, 0.27, -0.63], "Ge6": [0.78, -1.83, 1.41], "H195": [2.2, -0.81, -0.07], "O194": [2.04, -0.68, 0.89], "O176": [-1.84, -1.52, -1.1], "Ge16": [-0.62, -0.5, 2.85], "O168": [2.49, -0.58, -1.66], "O149": [0.58, -2.65, -1.93], "Ge116": [1.42, -1.4, -2.81], "O178": [2.06, 2.05, -1.89], "O153": [0.22, -0.46, -3.65], "Ge128": [3.36, 0.97, -1.39], "O184": [-4.41, -1.19, -0.05], "Ge9": [2.17, -3.43, 2.6], "O140": [2.47, -2.22, -3.91], "O163": [4.68, 1.04, -2.55], "Ge2": [-5.09, -2.07, 1.33], "O161": [5.16, -3.28, 0.66], "O180": [4.33, -4.16, -2.74]}}, "other_routes_in_r²SCAN": ["Its top lies 0.43 eV under the given one's, and in it O168–H195 also breaks, O194–H195 also forms and Ge6–O194 doesn't change as named."], "run_times": ["r²SCAN relaxation in our DFT code (193 atoms): 119 s on 16 vCPUs (AMD EPYC).", "r²SCAN single point with a search for lower states in our DFT code, 5 runs (192 to 195 atoms): 159 to 920 s each on 16 vCPUs (AMD EPYC, Intel Xeon).", "sketches of the reaction's routes from a model of springs: 4 s on 2 vCPUs (AMD EPYC).", "searches for saddles and their ends with a learned potential, and not DFT (195 atoms): 160 s on one shared H100.", "r²SCAN single point in our DFT code, 4 runs (195 atoms): 127 to 219 s each on 16 vCPUs (AMD EPYC, Intel Xeon, Intel Xeon 6975P-C).", "r²SCAN relaxation of a reaction's end in our DFT code, 9 runs (192 to 195 atoms): 213 to 869 s each on 16 vCPUs (AMD EPYC, AMD EPYC 9755, Intel Xeon).", "r²SCAN elastic band in our DFT code, 2 runs (195 atoms): 2,704 to 3,125 s each on 32 vCPUs (AMD EPYC, Intel Xeon).", "HSE06 relaxation in our DFT code (193 atoms): 317 s on 32 vCPUs (AMD EPYC).", "HSE06 single point with a search for lower states in our DFT code (193 atoms): 48 s on one H200.", "HSE06 relaxation of a reaction's end in our DFT code, 2 runs (195 atoms): 440 to 456 s each on 32 vCPUs (AMD EPYC).", "HSE06 elastic band in our DFT code (195 atoms): 516 s on one H100.", "HSE06 single point with a search for lower states in our DFT code, 3 runs (195 atoms): 46 to 47 s each on one H100.", "HSE06 relaxation of a reaction's end in our DFT code (192 atoms): 30 s on one H100.", "HSE06 single point with a search for lower states in our DFT code (192 atoms): 880 s on 32 vCPUs (AMD EPYC).", "HISS single point with a search for lower states in our DFT code, 3 runs (195 atoms): 57 to 58 s each on one H100.", "HISS single point with a search for lower states in our DFT code (193 atoms): 60 s on one H200.", "HISS single point with a search for lower states in our DFT code (192 atoms): 2,407 s on 32 vCPUs (Intel Xeon).", "RPBE single point with a search for lower states in our DFT code, 5 runs (192 to 195 atoms): 150 to 429 s each on 16 vCPUs (AMD EPYC, Intel Xeon).", "r²SCAN+rVV10 single point with a search for lower states in our DFT code, 5 runs (192 to 195 atoms): 270 to 518 s each on 16 vCPUs (AMD EPYC, AMD EPYC 9755, Intel Xeon).", "LC-ωPBE single point with a search for lower states in our DFT code, 3 runs (195 atoms): 84 to 89 s each on one H100.", "LC-ωPBE single point with a search for lower states in our DFT code (193 atoms): 115 s on one H200.", "LC-ωPBE single point with a search for lower states in our DFT code (192 atoms): 3,366 s on 32 vCPUs (AMD EPYC).", "r²SCAN displacements of hydrogen in our DFT code, 3 runs (195 atoms): 518 to 1,107 s each on 16 vCPUs (AMD EPYC, Intel Xeon)."]}